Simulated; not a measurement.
{"formula": "LiSr2GeH", "space_group": "P2_1/m", "property": "relaxed structure and formation energy", "method": {"name": "r²SCAN", "program": "dft", "known_error": "On compounds other than oxides and halides in our tests, it missed measured formation enthalpies by 0.06 eV per atom and volumes by 1.6% on average. Its competing phases and elements may have used any of our builds. Put on one zero, their energies agreed within 0.13 meV per atom in nine of ten, but about one magnetic run in fifty ended in another state."}, "notes": ["A learned potential took the relaxation's first steps, and DFT finished it. No distortion of lower symmetry was looked for, except any that an order of spins or orbitals brings, so the crystal may be unstable against one.", "The hull is built from a list of measured and predicted phases of these elements, in the same method. Most of those were relaxed by a learned potential and then loosely by DFT, which in a few left the potential's cell as it was.", "The formation energy leaves out zero-point energy, which matters with so much hydrogen.", "A label such as Sr1 counts that element's sites, in the structure's order.", "The formation energy is relative to bcc Li, fcc Sr (ferromagnetic in r²SCAN, unlike the real metal; the moments lower that metal by about 8 meV per Sr atom), diamond Ge and H₂ molecules.", "Our list of phases has no other structure of this formula, so none was compared."], "values": {"formation_energy_eV_per_atom": -0.555, "energy_above_hull_meV_per_atom": 38, "cohesive_energy_eV_per_atom": 2.83, "band_gap_eV": 0.86, "gap_is_direct": false, "least_direct_gap_eV": 0.9, "density_g_per_cm3": 3.55, "volume_Å3_per_atom": 23.95, "magnetic_order": "none", "dimensions_of_bonding": 3, "is_polar": false, "nearest_neighbours_Å": {"Li–H": 1.85, "Sr–H": 2.49, "Li–Ge": 2.69, "Li–Sr": 3.03}, "neighbours": {"Li": "1 H at 1.85 Å, 2 Ge at 2.69 Å (Ge–Li–Ge 117°) and 4 Sr (1 at 3.03 and 3 at 3.21 Å)", "Sr1": "3 Li (1 at 3.03 and 2 at 3.21 Å), 2 H at 3.08 Å and 4 Ge (2 at 3.24, 1 at 3.42 and 1 at 3.48 Å)", "Sr2": "3 H (1 at 2.49 and 2 at 3.07 Å), 1 Li at 3.21 Å and 3 Ge (2 at 3.26 and 1 at 3.29 Å)", "Ge": "2 Li at 2.69 Å (117° apart) and 7 Sr at 3.24 to 3.48 Å", "H": "1 Li at 1.85 Å and 5 Sr (1 at 2.49, 2 at 3.07 and 2 at 3.08 Å) [HLiSr₅ octahedron, uneven bonds, angles 77 to 102°]"}, "shortest_distances_of_other_pairs_Å": {"Sr–Sr": 3.95}, "lowest_mixture_of_other_formulas": [{"formula": "Sr2Ge", "space_group": "Pnma", "share_of_atoms": 0.4, "formation_energy_eV_per_atom": -0.649, "structure_is_from": "the Materials Project"}, {"formula": "LiSrH3", "space_group": "Pm-3m", "share_of_atoms": 0.333, "formation_energy_eV_per_atom": -0.607}, {"formula": "Li2SrGe", "space_group": "Pmmn", "share_of_atoms": 0.267, "formation_energy_eV_per_atom": -0.489, "structure_is_from": "OQMD"}], "energy_above_that_mixture_meV_per_atom": 38}, "structure": {"cell": {"a": 6.678, "b": 4.596, "c": 8.196, "beta": 107.83}, "sites": [["Li", "2e", 0.0715, 0.25, 0.2246], ["Sr", "2e", 0.6843, 0.25, 0.912], ["Sr", "2e", 0.7469, 0.25, 0.4439], ["Ge", "2e", 0.1464, 0.25, 0.7993], ["H", "2e", 0.355, 0.25, 0.3462]], "relaxed_in": "r²SCAN", "before_relaxation": {"source": "a calculated one from the Alexandria database", "space_group": "P2_1/m", "cell": {"a": 6.717, "b": 4.615, "c": 8.165, "beta": 107.86}, "sites": [["Li", "2e", 0.0741, 0.25, 0.22], ["Sr", "2e", 0.6805, 0.25, 0.9094], ["Sr", "2e", 0.7479, 0.25, 0.4434], ["Ge", "2e", 0.1456, 0.25, 0.8023], ["H", "2e", 0.3563, 0.25, 0.3462]]}}, "notes_on_the_results": {"notes": ["Through its 2 H, Sr1 shares an edge with 1 Sr, and corners with 6 Sr (Sr–H–Sr 95 to 163°). Through its 3 H, Sr2 shares edges with 3 Sr, and corners with 6 Sr (Sr–H–Sr 95 to 163°). That count leaves out Li and Ge.", "No moments survive from a start with parallel spins.", "The band gap is indirect, from a point near k = (0.13, 0, −0.46) to the zone-boundary point k = (0, 0.5, 0). The least direct gap lies at a point near k = (0.1, 0, 0.43). Here k is in the reciprocal axes of the conventional cell.", "At its size, the gap in r²SCAN is typically 20 to 40% too narrow, by our tests, and can be under half the real one."]}, "run_times": {"relaxation_and_ground_state": ["The learned potential PET-MAD, first guess at the structure, which DFT may not use (10 atoms): 14 s on 4 vCPUs (Intel Xeon).", "r²SCAN single point, 2 runs (10 atoms): 18 s (36 k-points, spin-polarised) and 18 s (168 k-points) on 4 vCPUs (Intel Xeon).", "r²SCAN relaxation (10 atoms, 80 k-points, 7 steps): 12 s on 16 vCPUs (Intel Xeon).", "r²SCAN single point with band energies, 2 runs (10 atoms, 96 k-points): 8 s (bands at 169 k-points) and 9 s (bands at 69 k-points) on 16 vCPUs (Intel Xeon).", "r²SCAN single point with band energies (10 atoms, 96 k-points, bands at 37 k-points): 22 s on 4 vCPUs (Intel Xeon).", "Together these used 13 vCPU-minutes."]}}